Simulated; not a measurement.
{"formula": "CeNiC2", "space_group": "Amm2", "property": "relaxed structure and ground state", "method": {"name": "r²SCAN", "program": "dft", "in_general": "The crystal is relaxed with density functional theory in a plane-wave PAW code, using r²SCAN, a meta-GGA functional, with spin. DFT starts from a learned potential's guess (PET-MAD or PET-OMat) where that lies near the starting structure, and from the starting structure too where the guess goes far. A few collinear magnetic orders are tried wherever a moment survives, and the relaxation keeps the starting symmetry unless such an order lowers it. All this is at 0 K, for perfectly ordered crystals, without zero-point energy, spin–orbit coupling, a Hubbard U or long-range dispersion forces."}, "notes": ["r²SCAN leaves the 4f electron of trivalent Ce at the Fermi level, which can make an insulator a metal. A partly filled 4f shell has several states in r²SCAN, and a calculation can end in one that is up to 0.1 eV per atom above the lowest."], "caution": "Some of these results are doubtful; see the notes after them.", "structure": {"cell": {"a": 3.87, "b": 4.506, "c": 6.047}, "sites": [["Ce", "2a", 0, 0, 0], ["Ni", "2b", 0.5, 0, 0.3943], ["C", "4e", 0.5, 0.1524, 0.7036]], "relaxed_in": "r²SCAN", "starting_structure": "a calculated one from the Materials Project", "before_relaxation": {"space_group": "Amm2", "cell": {"a": 3.863, "b": 4.509, "c": 6.059}, "sites": [["Ce", "2a", 0, 0, 0], ["Ni", "2b", 0.5, 0, 0.3945], ["C", "4e", 0.5, 0.1526, 0.7037]]}}, "values": {"volume_Å3_per_atom": 13.18, "density_g_per_cm3": 7.02, "formation_energy_eV_per_atom": -0.338, "cohesive_energy_eV_per_atom": 6.3, "band_gap_eV": 0.0, "magnetic_order": "antiferromagnetic", "net_spin_moment_μB_per_formula_unit": 0.0, "largest_atomic_spin_moment_μB": 0.76}, "notes_on_the_results": {"notes": ["Relaxed CeNiC₂: space group Amm2, 4 atoms in the primitive cell, 13.18 Å³ per atom, 7.02 g/cm³", "Neighbours: Ce has 8 C (4 at 2.73 and 4 at 2.78 Å), 6 Ni (4 at 3.04 and 2 at 3.07 Å) and 6 Ce (4 at 3.77 and 2 at 3.87 Å). Ni has 4 C (2 at 1.94 and 2 at 1.99 Å) and 6 Ce (4 at 3.04 and 2 at 3.07 Å). C has 1 C at 1.37 Å, 2 Ni at 1.94 and 1.99 Å and 4 Ce (2 at 2.73 and 2 at 2.78 Å). The shortest Ni–Ni distance is 3.77 Å.", "Formation energy: −0.338 eV per atom, from fcc Ce (space group Fm-3m), ferromagnetic fcc Ni (space group Fm-3m) and graphite (space group P6_3/mmc).", "Magnetism: undecided, since the states that were compared may fill their orbitals differently. The results here are for the one that ends lowest, which is antiferromagnetic, with no net moment. Spins are opposed in all of the Ce–Ce pairs at 3.77 Å and in all at 3.87 Å. The spins form alternating (102) layers, 2.4 Å apart. The moments within atomic spheres, whose radii are about 0.4 of each atom's shortest bond and so grow with it, are Ce ±0.76 μB.", "This is the lowest state found from ten collinear starts. On the structure relaxed from parallel spins, rougher runs with fewer k-points give the states these energies in meV per Ce, by the share of Ce–Ce pairs that are opposed: this order (all at 3.78 Å, all at 3.86 Å and none at 6.06 Å), −78; none at 3.78 Å, all at 3.86 Å and none at 6.06 Å, −77; half at 3.78 Å, all at 3.86 Å and none at 6.06 Å, −66; half at 3.78 Å, all at 3.86 Å and all at 6.06 Å, −63; parallel, 0. With each relaxed and with the full k-points, this state lies 77 meV per Ce below parallel spins. The list leaves out further states, from −60 up.", "In our runs on such 4f spins, the parallel order and the best opposed one mostly lie within a few meV, so a difference this large probably comes from another filling of the 4f orbitals. It isn't counted as a coupling of the spins, and the order is in doubt.", "Band gap (r²SCAN): none, so it is a metal. The density of states at the Fermi level, averaged over about 0.1 eV, is 0.45 per eV per atom."], "on_the_method": {"caveats": ["In our runs on such 4f spins, the parallel order and the best opposed one mostly lie within a few meV, so a difference this large probably comes from another filling of the 4f orbitals. It isn't counted as a coupling of the spins, and the order is in doubt."]}}, "run_times": {"this_calculation": ["r²SCAN single point, 12 runs: from 17 s (4 atoms, 576 k-points, light settings) to 7.1 min (8 atoms, 300 k-points, spin-polarised, light settings) on 4 vCPUs, summing to 18 min.", "r²SCAN single point, 4 runs (spin-polarised): from 16 s to 44 s (both of those: 16 atoms, 144 k-points, light settings) on 16 vCPUs (AMD EPYC), summing to 2.2 min.", "r²SCAN relaxation (4 atoms, 672 k-points, spin-polarised, 7 steps): 2.9 min on 4 vCPUs (AMD EPYC).", "r²SCAN relaxation, 2 runs (spin-polarised): 43 s (8 atoms, 360 k-points, 6 steps) and 5.2 min (4 atoms, 4,032 k-points, 10 steps) on 16 vCPUs (AMD EPYC).", "r²SCAN single point with band energies (8 atoms, 1,008 k-points, bands at 348 k-points, spin-polarised): 59 s on 16 vCPUs (Intel Xeon).", "Together these used 3.8 vCPU-hours."]}}